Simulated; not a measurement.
{"formula": "NaGaH3BP2O10", "space_group": "C2/c", "property": "surface energy and band edges", "of": {"face": "(1 1 -1)", "terminations": ["O (out of HO), with O at 0.90 Å, P at 1.22 Å, O at 1.69 Å, Na at 2.01 Å, 2 O at 2.36 Å, H (out of HO) at 2.76 Å and BO2 at 2.99 Å beneath it as cut", "O (out of HO), with O at 0.90 Å, P at 1.23 Å, 2 H at 1.35 Å, O at 1.69 Å, Na at 2.02 Å, 2 O at 2.36 Å, H (out of HO) at 2.76 Å and BO2 at 2.99 Å beneath it as cut"]}, "method": {"name": "r²SCAN on a slab", "program": "dft"}, "notes": ["The cut isn't flat, but goes round some atoms.", "The slab's two sides differ, so its energy and stress are their means, and any pair of numbers is in the order of the terminations.", "The slab is bare and stoichiometric. A learned potential (PET-OMat) chose its cut.", "The remaining notes are on the crystal's structure and ground state.", "The gap in r²SCAN is typically 20 to 30% too narrow, by our tests."], "caution": "Some of these results are doubtful; see the notes after them.", "values": {"mean_surface_energy_J_per_m2": null, "ionisation_energy_eV": null, "electron_affinity_eV": null}, "structure": {"cell": {"a": 10.395, "b": 8.114, "c": 9.074, "beta": 116.5}, "sites": [["Na", "4e", 0, 0.1351, 0.25], ["Ga", "4c", 0.25, 0.25, 0], ["H", "4d", 0.25, 0.25, 0.5], ["H", "8f", -0.0099, 0.3181, 0.9272], ["B", "4e", 0, 0.5298, 0.25], ["P", "8f", 0.2224, 0.0666, 0.6778], ["O", "8f", 0.0621, 0.3703, 0.9013], ["O", "8f", 0.1108, 0.4205, 0.2484], ["O", "8f", 0.1619, 0.1995, 0.5413], ["O", "8f", 0.1719, 0.1064, 0.11], ["O", "8f", 0.1743, 0.0983, 0.8105]], "relaxed_in": "r²SCAN", "starting_structure": "a measured one from the Crystallography Open Database", "slab": {"atoms": 108, "thickness_A": 17.3, "surface_cell": {"a": 6.59, "b": 9.15, "gamma": 100.0}}}, "ground_state": {"method": "r²SCAN", "program": "dft", "energy_above_hull_meV_per_atom": 0, "magnetic_order": "none"}, "notes_on_the_results": {"notes": ["As cut, the slab has an electric field inside, from a polar cut or from charge that passes between its sides, and it wasn't relaxed. Another termination of this face needn't have one. Such a field tilts a slab's levels, and makes its energy depend on its thickness. So its figures are unreliable, and none is given as a value.", "The cut breaks 13.5 Na–O (2.51 to 2.62 Å), 3.4 Ga–O (1.97 Å) and 3.4 H–O (1.21 Å) bonds per nm², besides 3.4 H···O (1.98 Å) hydrogen bonds, for the two new faces together.", "The remaining notes are on the crystal's structure and ground state.", "Learned potentials relaxed some other structures of this formula and put them higher, and DFT didn't calculate them, so one may still be lower."], "on_the_method": {"known_error": "None applies, since it gives no value."}}, "run_times": {"this_property": ["The learned potential PET-OMat, first guess at the structure, which DFT may not use (36 atoms): 10 s on 4 vCPUs (Intel Xeon).", "The learned potential PET-OMat, screening and relaxations of candidate slabs, 7 runs: from 12 s (at most 128 atoms) to 20 min (at most 128 atoms, 11 faces) on 16 vCPUs (AMD EPYC), summing to 52 min.", "r²SCAN relaxation in a fixed cell, 4 runs (4 k-points, cell with vacuum): from 46 s (108 atoms, 8 steps) to 3.4 min (216 atoms, 14 steps) on 16 vCPUs, summing to 7.4 min.", "r²SCAN single point, 19 runs: from 7 s (36 atoms, 48 k-points) to 5.5 min (108 atoms, 54 k-points, cell with vacuum) on 16 vCPUs (AMD EPYC), summing to 27 min.", "r²SCAN single point, 2 runs (36 atoms, 36 k-points): 15 to 16 s each on 4 vCPUs (AMD EPYC).", "r²SCAN single point with band energies, 2 runs (bands at 14 k-points, cell with vacuum): 2.4 min (180 atoms, 6 k-points) and 3.1 min (216 atoms, 4 k-points) on 16 vCPUs (AMD EPYC).", "r²SCAN single point with band energies, 2 runs (36 atoms, bands at 1 k-point): 9 s (16 k-points) and 11 s (30 k-points) on 4 vCPUs (AMD EPYC).", "HSE06 single point with band energies (36 atoms, 16 k-points, bands at 1 k-point): 17 s on 16 vCPUs (AMD EPYC).", "HSE06 single point (108 atoms, 4 k-points, cell with vacuum): 1.9 min on 16 vCPUs (AMD EPYC).", "Together these used 25 vCPU-hours.", "These runs were for 6 cuts of its faces together."]}}